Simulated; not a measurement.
{"formula": "LiPr2IrO6", "space_group": "P2_1/c", "property": "Bader charges", "method": {"name": "r²SCAN, with Bader's analysis of the density", "program": "our DFT code", "known_error": "In our tests on ten compounds of lanthanides with 4f in the core, our DFT code's charge on the lanthanide was 0.03 to 0.08 e higher than VASP's, and no other element's differed by more."}, "notes": ["A Bader charge is not an oxidation state: in a salt it's usually smaller, and in an alloy it also counts how the atoms share the space.", "Our own script averages the atoms' charges, and gives any maximum of the density on a bond between two like atoms of a non-metal or metalloid to those atoms.", "The values leave out spin–orbit coupling.", "The remaining notes are on the crystal's structure and ground state.", "Pr is calculated as trivalent, with its 4f electrons held in the core, so their moment and levels are left out. Its PAW file is pslibrary's, regenerated with an added f projector that was set by agreement with VASP.", "Pr's filled 4f level can really lie above the anions' bands, and narrow the gap greatly.", "The ground state's values with spin–orbit coupling are our DFT code's without it, plus the changes that VASP finds in r²SCAN, since our DFT code can't add it with our PAW files that hold 4f electrons in the core.", "The magnetic orders were compared without spin–orbit coupling, which is strong on Ir, and can change which is lowest.", "r²SCAN can choose the wrong magnetic order, or give one to a crystal that really has none."], "caution": "The crystal's structure or ground state is in some doubt; see the notes after the results.", "structure": {"cell": {"a": 5.446, "b": 5.708, "c": 9.432, "beta": 123.65}, "sites": [["Li", "2a", 0, 0, 0], ["Pr", "4e", 0.2316, 0.0639, 0.7459], ["Ir", "2d", 0.5, 0, 0.5], ["O", "4e", 0.1586, 0.1942, 0.4537], ["O", "4e", 0.2726, 0.7183, 0.4558], ["O", "4e", 0.3367, 0.0221, 0.2524]], "relaxed_in": "r²SCAN", "starting_structure": "a measured one from the Crystallography Open Database"}, "values": {"mean_charges_e": {"Li": 0.9, "Pr": 2.23, "Ir": 1.95, "O": -1.22}, "mean_basin_volumes_Å3": {"Li": 2.9, "Pr": 16.5, "Ir": 10.9, "O": 12.5}}, "ground_state": {"method": "r²SCAN", "program": "our DFT code", "energy_above_hull_meV_per_atom": 0, "magnetic_order_without_4f_moments": "antiferromagnetic"}, "notes_on_the_results": {"notes": ["The remaining notes are on the crystal's structure and ground state.", "The ground state's band edges weren't searched for again with spin–orbit coupling, so its gap with that may be too wide.", "Without a U, the gap in r²SCAN of a compound with moments on an open d shell can be several times too narrow.", "By the formula's charges, its Ir has four 5d electrons, and in an octahedron spin–orbit coupling usually leaves such an ion with no moment (J = 0). So the real crystal may well have no moments on Ir, and no order of them. In our tests K₂OsBr₆ and Ba₂YIrO₆ kept their moments even with the coupling, though both are really non-magnetic (Warzanowski et al., doi:10.1103/PhysRevB.108.125120, 2023; and Hammerath et al., arXiv:1707.06027, 2017)."]}, "run_times": {"this_property": ["Our DFT code, r²SCAN single point with Bader charges (40 atoms, 96 k-points, spin-polarised): 90 s on 16 vCPUs (AMD EPYC)."]}}